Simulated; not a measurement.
{"formula": "Rb2YNp3O12", "space_group": "C2/m", "property": "magnetic ground state among collinear orders", "method": {"name": "r²SCAN", "program": "dft", "known_error": "On compounds of Ce, Yb and the actinides in our tests, it told rightly whether a magnet has a net moment or is an antiferromagnet in 29 of 41, and gave moments to 30 of 43 that have no magnetic order."}, "notes": ["The moments are spins alone, and a site's is that within a sphere whose radius is about 0.4 of its atom's shortest bond.", "A label such as Np2 counts that element's sites, in the structure's order.", "The values with spin–orbit coupling rest on a further run, with no atom moved and the spins started along c. All the others leave it out. A small change in an actinide's spin doesn't show that the coupling matters little.", "The polarisation is averaged over about 0.1 eV.", "A partly filled 5f shell has several states in r²SCAN, and a calculation can end in one that is up to 0.1 eV per atom above the lowest, with another gap and another ranking of the magnetic orders. An order of the 5f electrons can distort a crystal far more here than it really does: in our tests it strained a cubic one by 3.5%.", "The moments on neptunium are the spins alone, without the orbital moment, which opposes the spin and is usually as large or larger. The real moments on neptunium, and their order, may be quite different, or they may vanish.", "r²SCAN can give a metal moments that are too large, or that the real one lacks, and can choose the wrong order."], "caution": "Some of these results are doubtful; see the notes after them.", "values": {"magnetic_order": "ferrimagnetic", "kind_of_order_is_decided_in_this_method": false, "net_moment_μB_per_formula_unit": 0.0, "site_moments_μB": {"Np2": 0.49, "Np1": -0.95, "O1": 0.04}, "spin_polarisation_at_fermi_level_percent": 100, "whole_band_gap_of_the_insulating_spin_eV": 1.35, "with_spin_orbit": {"sizes_of_spin_moments_μB": {"Np": {"from": 0.43, "to": 0.88}}}, "without_it_on_the_same_k_points": {"sizes_of_spin_moments_μB": {"Np": {"from": 0.49, "to": 0.95}}}, "list_of_orders": [{"order": "spins opposed in none of the Np–Np pairs at 3.96 Å, all at 6.59 Å and none at 6.87 Å", "energy_meV_per_magnetic_atom": -0.1}, {"order": "parallel spins", "energy_meV_per_magnetic_atom": 0}, {"order": "spins opposed in 2/3 of the Np–Np pairs at 3.96 Å, 1/3 at 6.59 Å and 1/3 at 6.87 Å", "energy_meV_per_magnetic_atom": 0.2}, {"order": "spins opposed in 2/3 of the Np–Np pairs at 3.96 Å, 1/3 at 6.59 Å and 2/3 at 6.87 Å", "energy_meV_per_magnetic_atom": 0.2}, {"order": "the ground state's order (spins opposed in 2/3 of the Np–Np pairs at 3.96 Å, 2/3 at 6.59 Å and 2/3 at 6.87 Å)", "energy_meV_per_magnetic_atom": 0.2}]}, "structure": {"cell": {"a": 13.31, "b": 7.931, "c": 7.675, "beta": 123.12}, "sites": [["Rb", "4i", 0.3478, 0, 0.5368], ["Y", "2a", 0, 0, 0], ["Np", "2c", 0, 0, 0.5], ["Np", "4e", 0.25, 0.25, 0], ["O", "4i", 0.0723, 0, 0.3407], ["O", "4i", 0.3116, 0, 0.0691], ["O", "8j", 0.1209, 0.1942, 0.6909], ["O", "8j", 0.1402, 0.1982, 0.0803]], "relaxed_in": "r²SCAN", "starting_structure": "a calculated one from the Alexandria database"}, "ground_state": {"method": "r²SCAN", "program": "dft", "energy_above_hull_meV_per_atom": 55}, "notes_on_the_results": {"notes": ["By their coarse meshes of k-points, the list's energies can be several meV off.", "The crystal's relaxation moved far from the starting structure.", "The crystal's relaxation began in space group R-3m with 18 atoms in the primitive cell, and didn't keep that symmetry.", "The magnetic order is undecided, since the lowest states are too close to rank with confidence. One of them has a net moment of 2.0 μB per formula unit, and the values are for another. Spins are opposed in all of the Np1–Np2 pairs at 3.97 Å. The pairs that O bridges at over 140° are Np–O–Np at 3.97 Å (141 to 142°), 2/3 opposed.", "This is the lowest state found from seven collinear starts. The list's distances and energies, per Np, are from rougher runs with fewer k-points, on the structure to which parallel spins first relaxed. With the two compared states relaxed and with the full k-points, this state lies 3.7 meV per Np below parallel spins. The order that is lowest in the list has no final run to set against this one, so the pattern of the opposed spins is in doubt. The list leaves out further states, from +0.2 up.", "Parallel spins gain 12.8 meV per Np by a distortion that changes the crystal's symmetry, to which an opposed order led, and the comparison allows for that. Much of that gain may come from another filling of the f orbitals, and not from the atoms' moves.", "The ground state's Fermi level lies about 0.2 eV above a gap of about 0.5 eV, with 2 electrons between them for every 18 atoms, and less than 0.1 eV below a gap of about 1.1 eV, with 1 hole between them for every 18 atoms. It is a half-metal, with its gap in the spin of the negative moments. r²SCAN puts the filled 5f levels of neptunium too high and the empty ones too low, which can close a gap, and then makes its magnetic order and spin polarisation unreliable. Such salts are usually insulators, so the real crystal may well have a gap."]}}